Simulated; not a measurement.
{"formula": "HoNi4P2", "space_group": "P4_2/mnm", "property": "plasma frequency and Fermi velocity", "method": {"name": "r²SCAN", "program": "Our DFT code and BoltzTraP2 26.3.1", "known_error": "In our tests on 28 metals, its plasma frequencies missed the measured ones by 13% in the median and were mostly too high, most of all in the magnets Fe and FeSn, at 1.7 and 2.6 times the measured."}, "notes": ["BoltzTraP2 interpolated the bands from 1925 irreducible k-points. The sums over the Fermi surface are at 300 K, without spin–orbit coupling. The plasma frequency is Drude's, unscreened. All electrons are taken to have one mean free path λ, which isn't calculated. Correlations that make electrons heavier are left out.", "The remaining notes are on the crystal's structure and ground state.", "Ho is calculated as trivalent, with its 4f electrons held in the core, so their moment and levels are left out. Its PAW file is pslibrary's, regenerated with an added f projector that was set by agreement with VASP."], "values": {"plasma_frequency_eV": 2.7, "rms_fermi_velocity_1e5_m_per_s": 2.24, "resistivity_times_mean_free_path_1e-16_ohm_m2": 16.8, "lowest_plasma_frequency_eV": 2.47, "highest_plasma_frequency_eV": 3.11, "resistivity_times_mean_free_path_along_best_axis_1e-16_ohm_m2": 13.1, "resistivity_times_mean_free_path_along_worst_axis_1e-16_ohm_m2": 19.7}, "structure": {"cell": {"a": 7.04, "c": 3.561}, "sites": [["Ho", "2a", 0, 0, 0], ["Ni", "8i", 0.164, 0.5838, 0], ["P", "4f", 0.2794, 0.2794, 0]], "relaxed_in": "r²SCAN", "starting_structure": "a calculated one from the Materials Project"}, "ground_state": {"method": "r²SCAN", "program": "our DFT code", "energy_above_hull_meV_per_atom": 3, "magnetic_order_without_4f_moments": "none"}, "notes_on_the_results": {"notes": ["The plasma frequency is 2.47 eV in the ab plane and 3.11 along c, with a root mean square of 2.70. On their own k-mesh, these sums have 0.70 states per eV and atom at the Fermi level.", "The resistivity times λ is 19.7 × 10⁻¹⁶ Ω m² in the ab plane and 13.1 along c, with a harmonic mean of 16.8."]}, "run_times": {"this_property": ["Our DFT code, r²SCAN single point with band energies (14 atoms, 252 k-points, bands at 54 k-points): 22 s on 4 vCPUs (AMD EPYC).", "Our DFT code, r²SCAN single point with band energies, 10 runs (14 atoms, 252 k-points): from 14 s (bands at 294 k-points) to 35 s (bands at 320 k-points) on 16 vCPUs, summing to 3.6 min.", "BoltzTraP2, band interpolation and Boltzmann transport, 5 runs (14 atoms, 8 bands): from 4 s (54 irreducible k-points) to 28 s (1,925 irreducible k-points) on 4 vCPUs (Intel Xeon), summing to 46 s.", "Together these used 62 vCPU-minutes."]}}